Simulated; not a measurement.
{"formula": "BaSrCd2F8", "space_group": "I-4", "property": "orbital make-up of the electronic states", "method": {"name": "r²SCAN, with Löwdin's projections of the states", "program": "our DFT code", "known_error": "In our tests on 61 crystals, our DFT code and VASP agreed within 0.05 eV on a centre and 1 point on a share nine times in ten, but another choice of orbitals often changes a share by 10 to 60% of itself, and typically moves a centre by 0.1 eV, or by 0.3 for an early metal's d and 0.7 for a metal's p."}, "notes": ["Our DFT code projects the states on free atoms' orbitals, made orthogonal by Löwdin's method, and our own script averages over energy, so counts and shares are approximate.", "A shell's centre is the mean energy of the middle 80% of its filled states, over all its element's atoms, and its marks are the means around their 10% and 90% points. Its count includes its share of the bonds, so a formally empty shell has one too.", "What a shell has below the lowest energy that is counted, as in the 2s bands of N, O and F, is left out, so its count can be short.", "In our tests against measurement (in arXiv:1505.05245 and arXiv:2007.11150), r²SCAN put the d states of Zn and Cd 1.6 to 3.2 eV too high.", "Energies are from the valence-band top, and states are counted down to −12 eV, or −17 for Ba 5p and Cd 4d. A shell may have gaps between its marks, so its centre is a mean and needn't be a level. Weight in a distant band can pull a mark far out, and the centre too.", "The shares of the highest filled and the lowest empty state are means over any states that are degenerate with them. Those within 0.3 eV can differ, since a flatter band nearby can outweigh that state.", "The empty d shells of Ba and Sr are projected on for the shares, and not for the counts.", "The d shells of Ba and Sr are wide enough to take in part of the neighbours' states, so their weight in the filled states can be too high.", "These states are calculated without spin–orbit coupling, which would split Ba 5p.", "The remaining notes are on the crystal's structure and ground state.", "The gap of a halide in r²SCAN is typically 25 to 35% too narrow, by our tests."], "caution": "Some of these results are doubtful; see the notes after them.", "values": {"filled_shells": {"Ba 5p": {"electrons_per_atom": 5.9, "centre_eV": -8.04, "lower_mark_eV": -8.1, "upper_mark_eV": -5.8}, "Cd 4d": {"electrons_per_atom": 10.0, "centre_eV": -4.54, "lower_mark_eV": -4.8, "upper_mark_eV": -2.6}, "F 2p": {"electrons_per_atom": 5.8, "centre_eV": -1.01, "lower_mark_eV": -2.8, "upper_mark_eV": -0.2}}, "shares_within_0.3_eV_of_the_valence_band_top_percent": {"F 2p": 90, "Cd 4d": 7, "the rest": 3}, "shares_within_0.3_eV_of_the_conduction_band_bottom_percent": {"F 2p": 7, "the rest": 93}, "shares_of_the_highest_filled_state_percent": {"F 2p": 88, "Cd 4d": 11, "the rest": 1}, "shares_of_the_lowest_empty_state_percent": {"F 2p": 5, "the rest": 95}}, "structure": {"cell": {"a": 5.741, "c": 11.493}, "sites": [["Ba", "2a", 0, 0, 0], ["Sr", "2c", 0, 0.5, 0.25], ["Cd", "2b", 0, 0, 0.5], ["Cd", "2d", 0, 0.5, 0.75], ["F", "8g", 0.2095, 0.2357, 0.3877], ["F", "8g", 0.229, 0.7295, 0.855]], "relaxed_in": "r²SCAN", "starting_structure": "a calculated one from the Alexandria database"}, "ground_state": {"method": "r²SCAN", "program": "our DFT code", "energy_above_hull_meV_per_atom": 49, "magnetic_order": "none"}, "notes_on_the_results": {"notes": ["The highest energy at which Ba 5p holds most of the states is −8.00 eV, and the next band begins 3.05 eV above that.", "The rest of the states lies in shells that aren't named, such as most elements' outer s, or in no orbital, as between the atoms. At the conduction-band bottom it is so large that the named shells are a poor description. Most metals' empty p shells aren't projected on, so their neighbours' counts and shares take in part of that weight."]}, "run_times": {"this_property": ["Our DFT code, r²SCAN single point with density of states, 2 runs (12 atoms, 5×5×5 k-mesh, 11×11×11 k-mesh for the density of states): 43 to 50 s each on 16 vCPUs (Intel Xeon).", "Of these, the runs added for the analysis of the shells (methods run: r²SCAN) used 13 vCPU-minutes.", "Of these, the runs added for the analysis of the band edges (methods run: r²SCAN) used 11 vCPU-minutes.", "A calculation may also rest on runs that weren't added for it."]}}